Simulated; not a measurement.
{"material": "amorphous SiO₂/largely crystalline HfO₂ with an oxide layer of 75% Tl and 25% Ti", "family": "dipole layers between amorphous silica and largely crystalline hafnia", "design": {"dopant": "Tl", "codopant": "Ti", "share": 25}, "added_cations_1e14_per_cm2": {"Ti": 1.81, "Tl": 5.44}, "method": "Learned potentials made this structure. NEP89 quenched the two films, and PET-MAD relaxed them, and then, with every mass set to 25 u, melted the middle of the stack at 5000 K, held it at 3200 K for 4.5 ps, cooled it to 1400 K in 9 ps and then to 100 K, and relaxed it. r²SCAN at 500 eV (PAW, Γ point, dipole correction) then relaxed it for up to 12 steps, towards 0.12 eV/Å. Atoms tagged 0 stayed where the potentials put them, and those tagged 2 moved as one body. The undoped stacks' and crystalline oxides' values were calculated beforehand in the DFT code, with the same PAW files. A threshold shift is the vacuum step of a blank, which is the same stack with a layer of HfO₂, less this stack's.", "check_against_measurements": "This method missed its check: for six elements, differences between mean shifts were 0.32 V off, where 0.25 was allowed and predicting no change gives 0.44. That supports a large change's direction, and not its size. The other quantities are unchecked. Measured with Ti alone, in other stacks: about +0.25 V for 1 nm of its oxide (Maeng et al., Applied Physics Letters 96, 082905, 2010). No measured shift was compared for Tl.", "limits": "There is no silicon channel, gate metal or fixed charge, and the layer was put at the interface by hand. The potentials have no explicit long-range electrostatics. PET-MAD's energies favour large dipoles more than r²SCAN's do, so it probably exaggerates differences between layers. The slab's free faces can set its gap. The melt's height is fixed by an assumed volume for each oxide, which the added thickness mostly repeats.", "note": "This is one small glass. Its step scatters from glass to glass by 0.6 to 1.2 V, depending on the layer, so only the mean of many is a prediction. A state's shares are as the DFT code divides it among the atoms, and another division would give other shares.", "zero_of_the_shifts": "The blank only adds HfO₂ to HfO₂, which should shift nothing, yet its vacuum step lies 0.26 ± 0.05 V from that of the stack with no layer, for an unknown cause. So the zero of these shifts is unsure by about that much, and those from the blank were mostly more negative than the measured ones.", "threshold_shift_of_all_cells_V": {"mean": -0.962, "standard_error": 0.072, "cells": 125, "mean_from_the_stack_with_no_layer": -0.69}, "r2SCAN": {"vacuum_step_hafnia_less_silica_eV": -0.71, "slab_gap_eV": 2.918, "highest_filled_state_shares": {"O": 0.57, "Si": 0.01, "Hf": 0.02, "Tl": 0.38, "Ti": 0.02}, "lowest_empty_state_shares": {"O": 0.27, "Si": 0.01, "Hf": 0.02, "Tl": 0.6, "Ti": 0.1}, "threshold_shift_V": -0.916, "largest_force_left_eV_per_angstrom": 0.075, "dopants": {"Ti": {"effective_coordination_number": 4.45, "oxygen_bond_angstrom": 1.874, "share_of_its_oxygens_on_Si": 0.56, "share_of_its_oxygens_on_Hf": 0.44}, "Tl": {"effective_coordination_number": 4.09, "oxygen_bond_angstrom": 2.66, "share_of_its_oxygens_on_Si": 0.59, "share_of_its_oxygens_on_Hf": 0.5}}, "Si_O_Si_bridges": 43, "oxygens_on_one_Si": 10, "O_O_bonds": 0}, "structure_from_the_learned_potentials": {"cell_angstrom": [10.5, 10.5, 29.0], "elements": "O O O Si O Si Si Si O O O O O O Si O Si Si O O O O O O Si O Si O O Si Si Si O Si O O O Si Si O O O O O O O O Si O O O Si O Si O O O O O O Si O Si O Si O Si O Si O Si O O O O O O O Hf O O O O O O Hf Hf Hf O Hf O Hf O O Hf O O O O O O O O O O Hf O O Hf O O O O Hf O Hf Hf O O O O Hf O Hf O O Hf O O O Hf Hf O O Hf Hf Hf Hf O Hf Hf O O Hf O Tl Tl O Ti O Tl Tl O Tl O O O Tl Ti", "tags": "101000111111111001111000110001010101111100111011101011100000001001110000112112112122122211111222121211211222112211112222212112211111212222212221111111111111111", "positions_angstrom": [[3.937, 8.552, 10.327], [4.009, 0.845, 5.79], [4.804, 2.253, 13.395], [4.506, 9.771, 5.905], [3.148, 3.468, 6.257], [2.521, 4.906, 6.854], [3.362, 4.932, 9.83], [8.344, 3.056, 9.012], [3.029, 10.269, 17.785], [1.954, 5.23, 13.272], [1.932, 4.757, 10.56], [0.994, 0.3, 13.3], [4.22, 6.05, 10.674], [10.304, 8.052, 13.458], [2.511, 9.058, 16.8], [4.399, 2.02, 8.15], [7.486, 9.611, 6.096], [5.242, 2.58, 9.416], [4.812, 10.286, 12.276], [5.365, 1.661, 10.755], [7.369, 10.223, 12.151], [7.993, 0.663, 5.955], [10.472, 0.589, 6.339], [8.596, 8.468, 5.682], [6.057, 9.616, 11.437], [6.017, 7.943, 11.543], [9.773, 7.464, 6.238], [3.448, 8.718, 5.194], [9.188, 4.302, 8.367], [4.435, 1.392, 12.082], [3.411, 1.947, 6.852], [0.192, 7.65, 11.961], [0.634, 7.739, 5.348], [1.088, 4.924, 11.967], [2.069, 1.305, 7.511], [1.998, 10.122, 10.791], [2.852, 1.672, 11.924], [8.044, 0.546, 13.37], [2.389, 8.605, 10.608], [8.719, 3.027, 10.568], [2.666, 6.396, 6.146], [0.243, 10.16, 8.735], [10.011, 8.407, 10.635], [4.317, 3.7, 10.076], [0.355, 1.482, 10.976], [9.349, 5.873, 6.165], [6.092, 9.844, 9.823], [1.507, 0.73, 11.855], [1.858, 7.81, 11.914], [8.902, 1.745, 8.233], [6.711, 3.093, 8.922], [9.834, 4.478, 6.879], [5.877, 9.459, 18.212], [9.788, 2.477, 11.625], [8.94, 1.761, 12.795], [1.863, 9.152, 7.034], [10.144, 7.732, 7.815], [6.03, 9.548, 5.323], [9.42, 3.087, 6.073], [0.948, 4.583, 7.028], [9.185, 1.55, 6.633], [3.348, 5.159, 8.211], [5.037, 7.374, 10.355], [7.209, 9.273, 7.659], [2.166, 7.961, 5.919], [0.145, 3.643, 12.333], [0.155, 8.561, 9.116], [10.437, 6.068, 11.714], [1.078, 0.036, 7.395], [4.611, 9.432, 7.502], [5.838, 8.989, 8.457], [5.655, 7.423, 8.846], [3.511, 2.592, 18.118], [4.964, 0.952, 16.246], [1.809, 4.268, 23.754], [5.978, 0.753, 20.111], [6.0, 7.689, 20.13], [4.248, 0.759, 23.804], [9.897, 0.913, 18.255], [0.741, 2.629, 18.19], [1.844, 2.521, 21.797], [7.109, 1.338, 14.452], [1.808, 0.768, 23.75], [7.061, 7.762, 23.755], [0.696, 0.626, 19.901], [5.686, 4.262, 22.281], [0.437, 4.264, 22.278], [8.354, 6.011, 23.378], [8.769, 5.909, 18.002], [7.364, 2.503, 19.7], [6.064, 5.977, 18.086], [2.113, 6.034, 19.66], [5.947, 4.313, 20.142], [4.251, 4.261, 23.805], [5.685, 0.76, 22.282], [9.498, 0.764, 23.806], [3.816, 8.108, 16.685], [1.846, 9.512, 21.796], [8.468, 0.814, 19.833], [9.501, 4.263, 23.804], [3.3, 7.881, 19.755], [0.722, 4.282, 20.182], [9.817, 2.516, 21.988], [1.333, 8.654, 17.902], [8.494, 7.711, 19.795], [8.352, 9.511, 23.38], [9.822, 9.516, 21.991], [4.569, 2.511, 21.991], [7.405, 9.516, 19.654], [3.232, 4.24, 19.998], [7.096, 6.013, 21.795], [9.82, 6.013, 21.985], [3.561, 5.89, 18.188], [4.692, 4.218, 18.537], [9.948, 8.111, 16.162], [9.977, 4.27, 18.592], [8.351, 2.513, 23.381], [4.57, 9.51, 21.988], [7.097, 9.507, 21.798], [7.06, 4.265, 23.751], [1.81, 7.762, 23.748], [4.732, 0.89, 18.382], [1.846, 6.01, 21.792], [9.968, 7.668, 18.265], [0.755, 5.893, 18.174], [4.571, 6.01, 21.988], [0.434, 0.766, 22.281], [0.7, 7.783, 20.116], [3.291, 0.772, 19.973], [8.504, 4.262, 19.985], [2.103, 9.56, 19.693], [2.147, 2.504, 19.662], [9.502, 7.761, 23.801], [8.742, 2.606, 18.025], [0.437, 7.762, 22.276], [5.689, 7.76, 22.281], [3.101, 6.01, 23.377], [3.1, 2.512, 23.38], [4.25, 7.76, 23.805], [7.396, 6.012, 19.674], [3.102, 9.509, 23.379], [7.094, 2.511, 21.798], [7.057, 0.761, 23.751], [4.783, 7.572, 18.423], [5.715, 3.8, 15.788], [9.364, 2.618, 15.345], [3.691, 6.688, 13.762], [1.87, 9.34, 15.371], [5.578, 2.202, 15.074], [6.002, 2.547, 18.26], [6.204, 9.318, 15.581], [2.139, 1.607, 15.113], [10.353, 0.479, 16.316], [7.075, 5.755, 15.705], [8.982, 9.529, 18.229], [1.644, 7.929, 9.345], [8.828, 10.029, 14.302], [10.473, 5.94, 14.838], [10.429, 9.41, 15.004]]}, "structure_after_r2SCAN": {"cell_angstrom": [10.5, 10.5, 29.0], "elements": "O O O Si O Si Si Si O O O O O O Si O Si Si O O O O O O Si O Si O O Si Si Si O Si O O O Si Si O O O O O O O O Si O O O Si O Si O O O O O O Si O Si O Si O Si O Si O Si O O O O O O O Hf O O O O O O Hf Hf Hf O Hf O Hf O O Hf O O O O O O O O O O Hf O O Hf O O O O Hf O Hf Hf O O O O Hf O Hf O O Hf O O O Hf Hf O O Hf Hf Hf Hf O Hf Hf O O Hf O Tl Tl O Ti O Tl Tl O Tl O O O Tl Ti", "tags": "101000111111111001111000110001010101111100111011101011100000001001110000112112112122122211111222121211211222112211112222212112211111212222212221111111111111111", "positions_angstrom": [[3.948, 8.518, 10.328], [4.009, 0.845, 5.79], [4.931, 2.14, 13.39], [4.506, 9.771, 5.905], [3.148, 3.468, 6.257], [2.521, 4.906, 6.854], [3.39, 4.908, 9.821], [8.35, 3.053, 9.008], [3.23, 9.841, 17.467], [1.911, 5.266, 13.222], [1.968, 4.679, 10.531], [1.02, 0.177, 13.209], [4.225, 6.034, 10.667], [10.175, 7.962, 13.301], [2.71, 8.627, 16.483], [4.399, 2.02, 8.15], [7.486, 9.611, 6.096], [5.261, 2.562, 9.408], [4.806, 10.224, 12.244], [5.376, 1.632, 10.735], [7.357, 10.192, 12.216], [7.993, 0.663, 5.955], [10.472, 0.589, 6.339], [8.596, 8.468, 5.682], [6.082, 9.577, 11.445], [6.046, 7.91, 11.531], [9.773, 7.464, 6.238], [3.448, 8.718, 5.194], [9.188, 4.302, 8.367], [4.476, 1.333, 12.071], [3.411, 1.947, 6.852], [0.161, 7.596, 11.841], [0.634, 7.739, 5.348], [1.095, 4.897, 11.905], [2.069, 1.305, 7.511], [2.075, 10.149, 10.703], [2.898, 1.65, 11.965], [8.123, 0.51, 13.39], [2.398, 8.612, 10.577], [8.735, 3.001, 10.557], [2.666, 6.396, 6.146], [0.243, 10.16, 8.735], [9.968, 8.389, 10.562], [4.377, 3.704, 10.069], [0.451, 1.506, 10.915], [9.349, 5.873, 6.165], [6.119, 9.826, 9.832], [1.56, 0.705, 11.81], [1.81, 7.836, 11.863], [8.902, 1.745, 8.233], [6.724, 3.081, 8.907], [9.834, 4.478, 6.879], [6.116, 9.032, 17.881], [9.841, 2.441, 11.571], [9.037, 1.647, 12.709], [1.863, 9.152, 7.034], [10.144, 7.732, 7.815], [6.03, 9.548, 5.323], [9.42, 3.087, 6.073], [0.948, 4.583, 7.028], [9.185, 1.55, 6.633], [3.348, 5.159, 8.211], [5.049, 7.351, 10.355], [7.209, 9.273, 7.659], [2.166, 7.961, 5.919], [0.151, 3.626, 12.297], [0.162, 8.565, 9.091], [10.462, 6.021, 11.534], [1.078, 0.036, 7.395], [4.611, 9.432, 7.502], [5.838, 8.989, 8.457], [5.655, 7.423, 8.846], [3.758, 2.105, 17.802], [5.126, 0.489, 15.933], [2.065, 3.831, 23.428], [6.22, 0.308, 19.802], [6.237, 7.263, 19.808], [4.504, 0.322, 23.478], [10.128, 0.511, 18.051], [0.989, 2.217, 17.899], [2.1, 2.085, 21.471], [7.285, 1.441, 14.45], [2.064, 0.331, 23.424], [7.316, 7.326, 23.429], [0.949, 0.202, 19.624], [5.941, 3.826, 21.955], [0.693, 3.828, 21.952], [8.61, 5.574, 23.052], [9.008, 5.499, 17.698], [7.59, 2.098, 19.374], [6.325, 5.62, 17.737], [2.37, 5.592, 19.326], [6.194, 3.865, 19.743], [4.506, 3.824, 23.479], [5.941, 0.324, 21.956], [9.754, 0.327, 23.48], [4.032, 7.696, 16.359], [2.102, 9.076, 21.47], [8.698, 0.413, 19.585], [9.757, 3.826, 23.478], [3.544, 7.459, 19.45], [0.972, 3.866, 19.866], [10.073, 2.079, 21.662], [1.573, 8.186, 17.596], [8.728, 7.287, 19.504], [8.608, 9.074, 23.054], [10.078, 9.079, 21.665], [4.825, 2.074, 21.665], [7.646, 9.099, 19.354], [3.467, 3.807, 19.606], [7.351, 5.577, 21.469], [10.076, 5.577, 21.659], [3.814, 5.487, 17.864], [4.943, 3.774, 18.074], [10.083, 7.825, 15.94], [10.22, 3.862, 18.301], [8.607, 2.076, 23.055], [4.826, 9.073, 21.662], [7.352, 9.071, 21.471], [7.316, 3.828, 23.425], [2.066, 7.325, 23.422], [4.964, 0.416, 18.11], [2.102, 5.573, 21.466], [10.19, 7.252, 17.993], [0.996, 5.47, 17.852], [4.826, 5.574, 21.662], [0.69, 0.33, 21.955], [0.939, 7.358, 19.801], [3.542, 0.315, 19.673], [8.753, 3.85, 19.685], [2.337, 9.111, 19.379], [2.413, 2.078, 19.349], [9.758, 7.324, 23.475], [8.981, 2.194, 17.74], [0.693, 7.325, 21.95], [5.944, 7.324, 21.955], [3.357, 5.573, 23.051], [3.356, 2.076, 23.053], [4.506, 7.323, 23.479], [7.63, 5.586, 19.348], [3.358, 9.073, 23.053], [7.35, 2.075, 21.472], [7.313, 0.325, 23.425], [5.013, 7.158, 18.114], [5.427, 3.573, 15.932], [9.812, 2.363, 15.179], [3.719, 6.663, 13.66], [2.033, 8.903, 15.061], [5.636, 1.975, 15.083], [6.27, 2.025, 17.886], [6.412, 8.914, 15.27], [2.381, 1.249, 15.154], [10.702, 0.117, 16.146], [7.022, 5.346, 15.376], [9.223, 9.139, 17.988], [1.653, 7.938, 9.314], [8.897, 10.003, 14.34], [10.326, 5.73, 14.656], [10.558, 9.176, 14.832]]}, "run_times": ["melt and quench of 2 cells with the learned potential PET-MAD, 64 runs (159 atoms): 1,997 to 5,311 s each on 4 vCPUs (AMD EPYC, Intel Xeon).", "r²SCAN relaxation, 125 runs (159 atoms): 112 to 1,273 s each on 16 vCPUs (AMD EPYC, Intel Xeon).", "HSE06 single point, 4 runs (159 atoms): 459 to 720 s each on 16 vCPUs (AMD EPYC)."]}